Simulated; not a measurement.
{"formula": "Sr2Bi2O5", "space_group": "P2_1/m", "property": "point defect", "of": {"defect": "Bi on Sr's site", "site": ["Sr", "2e", 0.1058, 0.25, 0.1495]}, "method": {"name": "r²SCAN supercell at one k-point, searched from several starting structures in PBEsol, relaxed in VASP, given its energies by single points in our DFT code, corrected for its size, and set against HSE06's band edges", "program": "VASP 6.6.1 for the supercells' structures, with our DFT code for their energies, our DFT code for the band edges and the permittivity, and pydefect 0.10.1 for the correction", "known_error": "This sort of defect wasn't checked systematically, but donors' levels deeper than 0.1 eV were 0.4 eV from measured ones on average, and anion vacancies' 0.6 eV; formation energies were 0.5 eV off for Schottky and Frenkel pairs, nearly all in halides, and a like calculation of neutral oxygen vacancies was 0.8 eV off. All those tests but the oxygen vacancies' had VASP's energies for the supercells, and not our DFT code's. The cells weren't relaxed again in our DFT code, which would usually change the energies only slightly."}, "notes": ["Charges from +3 to +1 were calculated, in a supercell of 54 atoms whose images lie 9.7 Å apart. There, at one mean-value k-point, away from Γ, VASP relaxed twelve defect structures with PBEsol, and then, with r²SCAN, the best at each charge that the defect held. A relaxation stops, often at its first step in the second functional, once it is predicted to gain under 4 meV more in the first or 8 meV in the second, and that gain is counted. One that runs out of steps may have up to 50 meV left. The size correction (after Kumagai and Oba) uses a static permittivity of 8.6 to 10.5 by axis. Of two sites it is on the one that is lowest at a charge of +3, by 0.12 eV in PBEsol. Its other charges were started only there, and on another site its levels may differ."], "caution": "Some of these results are doubtful; see the notes after them.", "structure": {"cell": {"a": 7.433, "b": 6.186, "c": 7.666, "beta": 104.49}, "sites": [["Sr", "2e", 0.1058, 0.25, 0.1495], ["Sr", "2e", 0.1325, 0.25, 0.6579], ["Bi", "2e", 0.617, 0.25, 0.0364], ["Bi", "2e", 0.6333, 0.25, 0.5256], ["O", "2e", 0.5162, 0.25, 0.7518], ["O", "4f", 0.1719, 0.5106, 0.4091], ["O", "4f", 0.1865, 0.5106, 0.9276]], "relaxed_in": "r²SCAN", "starting_structure": "a calculated one from the Materials Project"}, "values": {"host_band_gap_eV": 3.21, "stable_charges": [1, 0], "further_charges_may_be_stable": true, "transition_levels": [{"charges": "+1/0", "above_valence_band_eV": null, "below_conduction_band_eV": null}], "formation_energy_with_fermi_level_at_valence_band_top_eV": {"+3": -1.15, "+2": -1.35, "+1": -1.38, "0": null}, "formation_energy_with_fermi_level_in_mid_gap_eV": 0.23, "growth_for_these_energies": {"favours_the_defect": "most", "chemical_potentials_from_elements_at_0_K_eV": {"Bi": 0.0, "Sr": -3.92}, "in_equilibrium_with": ["elemental Bi", "solid SrBi₂O₄ from the Materials Project"]}, "opposite_growth": {"chemical_potentials_from_elements_at_0_K_eV": {"Bi": -1.98, "Sr": -4.85}, "in_equilibrium_with": ["O₂ gas at 1000 K and 1 bar", "solid SrO from the Materials Project"], "adds_to_formation_energy_eV": 1.05}}, "ground_state": {"method": "r²SCAN", "program": "our DFT code", "energy_above_hull_meV_per_atom": 0, "magnetic_order": "none"}, "notes_on_the_results": {"notes": ["Aligned by the mean electrostatic potential, HSE06's valence-band top lies 0.42 eV below r²SCAN's, and its conduction-band bottom 0.13 eV above r²SCAN's, whose gap is 2.66 eV with the supercell's settings. These values leave out spin–orbit coupling, which narrows the ground state's gap by 0.06 eV. Unless it is said below, a deep level stays put while those edges move, so its depth changes by that edge's shift.", "The formation energies and levels are from single points in our DFT code with r²SCAN, at the same k-point, on the structures that VASP relaxed: the perfect cell's and the defect's at charges of +3, +2 and +1. The elements' energies are our DFT code's too, as the chemical potentials are. The structures, the spins, the orbitals that decide which states count and the band masses are VASP's. So are r²SCAN's own gap and band edges above.", "The level (+1/0) isn't settled: at a charge of 0, its electron might trap itself in so polar a crystal, and no distortion that would trap it was calculated. It isn't known whether the defect can turn negative.", "At a charge of +1, it has 6 O at 2.39 to 2.43 Å, where Sr had 6 O at 2.51 to 2.57 Å.", "These further numbers aren't settled. With a calculated band mass of 0.53 free-electron masses, a hydrogen-like model would bind the electron at a charge of 0 by roughly 0.082 eV.", "These numbers aren't settled, and are only for information. With the Fermi level at the valence-band top, the formation energy came out at 1.75 eV or less at a charge of 0. A bound isn't a run's energy, but that of the next charge with a weakly bound carrier added.", "O₂ is taken as no richer than at 1000 K and 1 bar, and all else is at 0 K. With the Fermi level less than 1.38 eV above the valence-band top its energy is below zero, so it would form until it had pushed the Fermi level back.", "The size correction reaches 2.0 eV, so the energy at a charge of +3 is less sure. Only the nearest neighbours are listed, so longer bonds may be left out. In such a compound of Bi, HSE06's gap may be too wide as well as too narrow, and the levels' depths err with it. The edges' error also passes into the formation energies of charged states, and of those with a shallow or localised carrier.", "The remaining notes are on the crystal's structure and ground state.", "Without spin–orbit coupling, a wide gap in r²SCAN of an oxide of Bi is typically within about 10% of the measured edge of absorption."]}, "run_times": {"this_property": ["Our DFT code, r²SCAN single point (18 atoms, 24 k-points): 19 s on 4 vCPUs (Intel Xeon Platinum 8259CL).", "Our DFT code, HSE06 single point with band energies (18 atoms, 24 k-points, bands at 3 k-points): 1.8 min on 16 vCPUs (AMD EPYC).", "Our DFT code, r²SCAN single point with band energies (18 atoms, 75 k-points, bands at 4 k-points): 19 s on 4 vCPUs (AMD EPYC).", "Our DFT code, r²SCAN DFPT Γ-point phonons, permittivity and Born charges with their ground state (18 atoms, 48 k-points, further k-points of its own for the field's response): 92 s on 16 vCPUs (AMD EPYC).", "pydefect, finite-size charge corrections, 15 runs: 2 to 3 s each on 4 vCPUs, summing to 34 s.", "Our DFT code, r²SCAN single point, 4 runs (54 atoms, 1 k-point): from 32 s (spin-polarised, charged cell) to 59 s (charged cell) on 4 vCPUs (Intel Xeon), summing to 3.1 min.", "Its runs, timed or not, include those on the perfect crystal, and any on an element, but not those behind its hull of competing phases."]}}